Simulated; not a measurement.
{"formula": "Au", "space_group": "Fm-3m", "property": "the thermal expansion, the Grüneisen parameter, and the volume and bulk modulus when warm", "method": {"name": "quasi-harmonic phonons, starting from the crystal as relaxed in r²SCAN", "program": "The DFT code; the learned potential PET-OMAD; the learned potential PET-MAD; the learned potential PET-OMat", "settings": {"functional": "r2SCAN", "axes": false}, "run_in": "r²SCAN", "by_quantity": ["bulk modulus: r²SCAN, Reuss's bound at 300 K", "Grüneisen parameter, linear thermal expansion: r²SCAN, quasi-harmonic to first order, at 300 K", "heat capacity: r²SCAN, quasi-harmonic to first order, at constant pressure, with the electrons' part, if any, at 300 K"], "in_general": "Phonons at a few wavevectors are calculated with the crystal pulled and pushed, after relaxing it in the chosen functional. Grüneisen's relation gives the expansion, at the volume of 0 K. Further anharmonicity and magnetic disorder are left out. For 50 simple crystals at 300 K, PBEsol and r²SCAN were typically 5–10% off measurement, and one time in ten a quarter off (Adachi, 2009; Corruccini and Gniewek, 1961; others). The DFT code gives the forces and stresses. Our own scripts take the compliance and the phonons by finite differences, and sum over the modes. Learned potentials, on structures that they relaxed, usually guide the choice of wavevectors and swelling.", "caveats": ["Learned potentials only chose its wavevectors and screened its stability.", "Here the full approximation takes each frequency as a straight line in the strain. In our test on seven cubic crystals, a fifth to a third of its rise over the first-order value came from that simplification.", "This first-order formula was chosen here over the full quasi-harmonic one because it matched measured expansions better, and this crystal may have been among those compared."]}, "caution": "Some of these results are doubtful; see the notes after them.", "values": {"mean_linear_thermal_expansion_at_300_K_by_r²SCAN_in_10⁻⁶/K": 18.8, "mean_linear_thermal_expansion_from_300_to_1000_K_by_r²SCAN_in_10⁻⁶/K": null, "mean_Grüneisen_parameter_at_300_K_by_r²SCAN": 3.64, "thermal_pressure_coefficient_at_300_K_by_r²SCAN_in_MPa/K": 8.52, "Reuss_bulk_modulus_at_300_K_by_r²SCAN_in_GPa": "139.5 (and 153.2 at 0 K without vibrations)", "heat_capacity_at_constant_pressure_at_300_K_by_r²SCAN_in_J/(K·mol_of_atoms)": 26.3, "volume_at_300_K_with_vibrations_by_r²SCAN_in_Å³_per_atom": "17.84 (and 17.54 without them)", "mean_linear_thermal_expansion_at_300_K_in_the_full_quasi-harmonic_approximation_by_r²SCAN_in_10⁻⁶/K": 23.5, "share_of_the_positive_part_of_the_expansion_at_300_K_that_modes_with_a_negative_Grüneisen_parameter_cancel_by_r²SCAN_in_%": 0}, "structure": {"cell": {"a": 4.124}, "sites": [["Au", "4a", 0, 0, 0]], "relaxed_in": "r²SCAN", "starting_structure": "a measured one from the Crystallography Open Database"}, "notes_on_the_results": {"notes": ["Thermal expansion, quasi-harmonic to first order, in the DFT code with r²SCAN. The phonons are frozen waves at 6 special wavevectors, in supercells of up to 6 atoms, with the crystal pulled and pushed by up to 0.8%. The wavevectors were chosen by the learned potentials PET-OMAD and PET-MAD, which give 16.4 and 15.5 × 10⁻⁶/K for the mean coefficient, on structures that the potentials relaxed and DFT didn't. In our tests such a set typically missed a denser one's mean coefficient by 1%, and one time in ten by 4%.", "At 300 K the mean linear coefficient is 18.8 × 10⁻⁶/K. The mean coefficient is 17.0 at 100 K, 18.5 at 200 K, 19.0 at 400 K, 19.0 at 500 K and 19.1 at 700 K. By 1000 K its mean length has changed by over 1.7%, beyond which this first-order theory isn't trusted. At face value, and if the crystal stays solid, it gives 19.1 at 1000 K, 19.2 at 1300 K and an average of 19.1 from 300 to 1000 K, which isn't counted as a result. The modes and the stiffness are kept as at 0 K, so a real crystal's coefficient usually rises further when hot.", "At 300 K the coefficient is the mean Grüneisen parameter, 3.64, times the heat capacity, 2.34 J/(K cm³), over three times the bulk modulus, 150.7 GPa by Reuss's bound, all at the volume that zero-point motion gives at 0 K. The first two multiply to the thermal pressure coefficient, by which the pressure rises at fixed volume: 8.52 MPa/K. The full quasi-harmonic approximation, which lets the crystal soften as it swells, gives 23.5 × 10⁻⁶/K, which is no surer. Here the full approximation takes each frequency as a straight line in the strain. In our test on seven cubic crystals, a fifth to a third of its rise over the first-order value came from that simplification.", "The lowest third of the modes, at 47 cm⁻¹ on average, have a Grüneisen parameter of 3.83, and add 6.6 × 10⁻⁶/K to the mean coefficient. For the middle third (75 cm⁻¹) those are 3.93 and 6.7, and for the highest (120 cm⁻¹) 3.23 and 5.5. In our test, a finer set of wavevectors typically moved such a parameter by under 0.1, but by up to 0.4, and a frequency by up to 6%. No mode at these wavevectors has a negative Grüneisen parameter.", "Zero-point motion changes the static crystal's volume by +0.32%, and warming to 300 K by a further +1.43%, which makes 17.84 Å³ per atom. That takes the bulk modulus from the static crystal's 153.2 GPa to 139.5. The heat capacity at 300 K is 24.8 J/(K·mol of atoms) at constant volume, and 26.3 at constant pressure. Of each, 0.2 is the electrons'.", "The calculated modes' frequencies follow, in cm⁻¹ at the volume of 0 K, with each one's Grüneisen parameter under an even pressure in brackets. At q = (1/6, 1/6, 1/6), which stands for 7.4% of the zone: 2 × 22 (3.73), 69 (3.29). At L, which stands for 3.7% of the zone: 2 × 52 (2.89), 141 (3.07). At q = (1/2, 1/6, 1/6), which stands for 22.2% of the zone: 49 (4.31), 49 (4.02), 111 (3.06). At q = (1/2, 1/2, 1/6), which stands for 22.2% of the zone: 50 (3.29), 70 (3.88), 126 (3.15). At q = (5/6, 1/6, 1/6), which stands for 22.2% of the zone: 70 (3.73), 79 (4.25), 128 (3.18). At q = (5/6, 1/2, 1/6), which stands for 22.2% of the zone: 64 (4.33), 93 (3.85), 120 (3.37). Here q is in the reciprocal axes of the conventional cell.", "In DFT the crystal is stable at the wavevectors that were calculated, near the volume that zero-point motion gives it, and hasn't been tested elsewhere. The electrons are smeared by 0.25 eV, which can hide an instability that comes from states near the Fermi level. The crystal is stable throughout the zone in the learned potentials PET-OMAD, PET-MAD and PET-OMat, on structures that the potentials relaxed and DFT didn't. Left out are defects, melting and other changes of phase, and any anharmonicity beyond the modes' shift with strain. In our test the first-order coefficient in plain r²SCAN was a third too high for Au."], "on_the_method": {"caveats": ["The crystal is stable throughout the zone in the learned potentials PET-OMAD, PET-MAD and PET-OMat, on structures that the potentials relaxed and DFT didn't. Left out are defects, melting and other changes of phase, and any anharmonicity beyond the modes' shift with strain. In our test the first-order coefficient in plain r²SCAN was a third too high for Au.", "The wavevectors were chosen by the learned potentials PET-OMAD and PET-MAD, which give 16.4 and 15.5 × 10⁻⁶/K for the mean coefficient, on structures that the potentials relaxed and DFT didn't. In our tests such a set typically missed a denser one's mean coefficient by 1%, and one time in ten by 4%.", "For the middle third (75 cm⁻¹) those are 3.93 and 6.7, and for the highest (120 cm⁻¹) 3.23 and 5.5. In our test, a finer set of wavevectors typically moved such a parameter by under 0.1, but by up to 0.4, and a frequency by up to 6%."]}}, "run_times": {"this_calculation": ["The learned potential PET-OMAD, relaxation, and quasi-harmonic phonons in supercells (1-atom unit cell): 24 s on 4 vCPUs (AMD EPYC).", "The learned potential PET-MAD, relaxation, and quasi-harmonic phonons in supercells (1-atom unit cell): 29 s on 4 vCPUs (AMD EPYC).", "The learned potential PET-OMat, relaxation, and quasi-harmonic phonons in supercells (1-atom unit cell): 25 s on 4 vCPUs (AMD EPYC).", "r²SCAN single point, 18 runs: from 3 s (1 atom, 23×23×23 k-mesh) to 46 s (6 atoms, 294 k-points) on 4 vCPUs, summing to 7.0 min.", "Together these used 33 vCPU-minutes."]}}